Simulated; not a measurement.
{"formula": "LiTaF6", "space_group": "R-3", "property": "point defect", "of": {"defect": "Cr on Li's site"}, "method": {"name": "r²SCAN supercell at one k-point, searched from several starting structures in PBEsol, corrected for its size, and set against HSE06's band edges", "program": "VASP 6.6.1, with our DFT code for the band edges and the permittivity, and pydefect 0.10.1 for the correction", "known_error": "Twenty-nine levels of Ti to Cu, nearly all in tetrahedral semiconductors, were 0.2 eV from measured ones on average, but both in gaps of over 3.5 eV were 0.8 too high; formation energies were 0.5 eV off for Schottky and Frenkel pairs, nearly all in halides, and a like calculation of neutral oxygen vacancies was 0.8 eV off."}, "notes": ["Charges from +5 to −3 were calculated, in a supercell of 64 atoms whose images lie 10.4 Å apart. There, at one mean-value k-point, away from Γ, VASP relaxed 40 defect structures with PBEsol, and then, with r²SCAN, the best at each charge that the defect held. A relaxation stops, often at its first step in the second functional, once it is predicted to gain under 4 meV more in the first or 8 meV in the second, and that gain is counted. One that runs out of steps may have up to 50 meV left. The size correction (after Kumagai and Oba) uses a static permittivity of 6.0 to 6.3 by axis.", "The band edges are HSE06's, by our DFT code, 8.6 eV apart. Aligned by the mean electrostatic potential, HSE06's valence-band top lies 1.07 eV below r²SCAN's, and its conduction-band bottom 0.47 eV above r²SCAN's, whose gap is 7.08 eV with the supercell's settings. These values leave out spin–orbit coupling, which narrows the ground state's gap by 0.15 eV. Unless it is said below, a deep level stays put while those edges move, so its depth changes by that edge's shift.", "Only the nearest neighbours are listed, so longer bonds may be left out.", "The remaining notes are on the crystal's structure and ground state.", "The gap of a halide in r²SCAN is typically 25 to 35% too narrow, by our tests.", "With spin–orbit coupling a gap in r²SCAN is usually too narrow, so it needn't be nearer the real one than the gap without."], "caution": "Some of these results are doubtful; see the notes after them.", "structure": {"cell": {"a": 5.205, "c": 13.618}, "sites": [["Li", "3a", 0, 0, 0], ["Ta", "3b", 0, 0, 0.5], ["F", "18f", 0.0088, 0.4023, 0.2475]], "relaxed_in": "r²SCAN", "starting_structure": "a calculated one from the Materials Project"}, "values": {"stable_charges": null, "transition_levels": null, "formation_energy_with_fermi_level_at_valence_band_top_eV": null, "formation_energy_with_fermi_level_in_mid_gap_eV": null}, "ground_state": {"method": "r²SCAN", "program": "our DFT code", "energy_above_hull_meV_per_atom": 0, "magnetic_order": "none"}, "notes_on_the_results": {"notes": ["The defect's levels aren't settled, since at a charge of +5, +4 and −3 a run didn't finish or didn't settle.", "The study goes on without counting those runs of the defect, so none of the numbers below is settled. That leaves no calculated state at a charge of +5, +4 and −3, though one there may be stable. It may lie far lower, so any formation energy below may be far too high, and any charge beyond those that were calculated is a guess. As the Fermi level rises through the gap, the defect's charge goes from +3 to +2, then +1, then 0, then −1. (+3/+2) lies 1.20 eV above the valence-band top and 7.41 eV below the conduction-band bottom. (+2/+1) lies 5.59 eV above the valence-band top and 3.02 eV below the conduction-band bottom. (+1/0) lies 7.30 eV above the valence-band top and 1.31 eV below the conduction-band bottom. (0/−1) lies 8.48 eV above the valence-band top and 0.13 eV below the conduction-band bottom.", "At a charge of +3, with two unpaired electrons and 98% of the atoms' spin on one Cr, it has 6 F at 1.84 Å, where Li had 6 F at 2.01 Å. At a charge of +2, with three unpaired electrons and 97% of the atoms' spin on one Cr, it has 6 F at 1.91 Å, where Li had 6 F at 2.01 Å. At a charge of +1, with four unpaired electrons and 96% of the atoms' spin on one Cr, it has 6 F at 1.96 to 2.11 Å, where Li had 6 F at 2.01 Å. At a charge of 0, with five unpaired electrons and 83% of the atoms' spin on one Cr, it has 6 F at 2.10 Å, where Li had 6 F at 2.01 Å. At a charge of −1, with two unpaired electrons and 67% of the atoms' spin on one Cr, it has 6 F at 1.97 to 2.20 Å, where Li had 6 F at 2.01 Å.", "Formation energy, not settled: −3.26 eV with the Fermi level in mid-gap (−13.08 eV at the valence-band top and 0.88 eV at the conduction-band bottom), under the conditions of growth that favour the defect most, with chemical potentials, counted from the elements at 0 K, of 0.00 eV for Cr and −2.85 eV for Li, in equilibrium with elemental Cr and solid CrTa₂F₁₂ (structure by analogy). Where the energy is below zero, the defect would form until it had moved the Fermi level.", "At a charge of +1 the defect can capture a hole from the valence-band top, which frees 5.59 eV. Its luminescence isn't settled, since its levels aren't, so these numbers are only for information. The atoms then move, by 2.8 amu^½ Å in mass-weighted distance, and give 2.07 eV to phonons, so the emission peaks at 3.52 eV. Of that relaxation, 0.79 eV is the correction for the cell's size, mostly for the ions' polarisation beyond it. The motion and its forces are only those within the cell. By the forces that set off that motion, the phonons' mean energy is 64 meV, and so the Huang–Rhys factor is 32. That makes the band 0.86 eV wide at half its height in the cold, and 0.93 eV at 300 K. The two states' parabolas cross 1.5 eV up, which is the classical barrier to capture without light. Any error in HSE06's gap passes into these energies.", "At a charge of +5, +4, +3, +1, −2 and −3 at least one starting structure didn't settle, or rearranged the whole cell, and is left out. Where Cr has a partly filled d or f shell, its levels are less sure, since r²SCAN misplaces such a shell. (0/−1) lies inside r²SCAN's own conduction band, and is in the gap only if it really stays put while that edge moves to HSE06's."]}, "run_times": {"this_property": ["Our DFT code, r²SCAN single point (8 atoms, 98 k-points): 5 s on 4 vCPUs (AMD EPYC).", "Our DFT code, HSE06 single point with band energies (8 atoms, 4×4×4 k-mesh, bands at 1 k-point): 12 s on 16 vCPUs (AMD EPYC).", "Our DFT code, r²SCAN single point with band energies (8 atoms, 6×6×6 k-mesh, bands at 4 k-points): 6 s on 4 vCPUs (AMD EPYC).", "Our DFT code, r²SCAN DFPT Γ-point phonons, permittivity and Born charges with their ground state (8 atoms, 98 k-points, further k-points of its own for the field's response): 13 s on 16 vCPUs (AMD EPYC).", "pydefect, finite-size charge corrections, 30 runs: 2 to 4 s each on 4 vCPUs, summing to 79 s.", "Its runs, timed or not, include those on the perfect crystal, and any on an element, but not those behind its hull of competing phases."]}}